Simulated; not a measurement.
{"formula": "La6CP2Se3", "space_group": "C2/m", "property": "optical response and colour of a metal", "method": {"name": "r²SCAN+rVV10", "program": "dft", "known_error": "In our tests on 21 metals, its reflectance near 633 nm missed the measured one by 4 percentage points in the median, but by 19 to 28 in copper, TiN and AuAl₂, and in an earlier test by 38 in VN."}, "notes": ["The spectrum is that of independent particles, without local fields or spin–orbit coupling. The free electrons' damping isn't calculated, but taken as 0.1 eV. The transitions between bands are smeared by 0.1 eV, and their lifetimes, which would smooth peaks and dips, are left out.", "A reflectance is a flat surface's at normal incidence, and the colour is that of its mirror reflection in daylight. They and ε are means over polarisations. The film is free-standing and has that mean ε, and the sunlight is AM1.5G. The sphere is far smaller than the wavelength, and a value for a range is a mean over photon energy.", "r²SCAN+rVV10 misplaces the f levels of La, so the transitions from or to them are unreliable.", "The lowest plasmon is taken as the first energy at which ε₁ rises through zero with an ε₂ under 2, or under 5 if that zero is sharp. The strongest peak of energy loss can lie far higher."], "structure": {"cell": {"a": 18.541, "b": 4.184, "c": 8.576, "beta": 104.52}, "sites": [["La", "4i", 0.152, 0, 0.0841], ["La", "4i", 0.1688, 0, 0.5763], ["La", "4i", 0.4989, 0, 0.782], ["C", "2a", 0, 0, 0], ["P", "4i", 0.3344, 0, 0.667], ["Se", "2c", 0, 0, 0.5], ["Se", "4i", 0.3301, 0, 0.1644]], "relaxed_in": "r²SCAN+rVV10", "starting_structure": "a calculated one from the Alexandria database"}, "values": {"unscreened_plasma_energy_of_free_electrons_eV": 3.31, "least_unscreened_plasma_energy_over_polarisations_eV": 3.05, "polarisation_of_plasmon_and_onset": "in the direction in which the crystal conducts best", "lowest_plasmon_eV": 1.22, "interband_onset_eV": null, "width_of_clear_window_above_plasmon_eV": 0.0, "reflectance_percent": {"450 nm": 27, "550 nm": 25, "633 nm": 20, "650 nm": 19}, "permittivity_at_633_nm": {"ε1": 6.0, "ε2": 2.3}, "interband_ε2": {"0.5 eV": 5.1, "0.75 eV": 3.0, "1 eV": 1.8, "1.25 eV": 2.0, "1.5 eV": 2.8, "2 eV": 2.2, "3 eV": 5.0, "5 eV": 8.1}, "colour_CIELAB": {"L*": 56, "a*": -5, "b*": -5, "C*": 7}, "sunlight_absorbed_by_an_opaque_piece_percent": 69, "daylight_through_a_10_nm_film_percent": 65, "width_of_hyperbolic_range_eV": 0.0, "absorption_of_a_small_sphere_in_water_um2_per_um3": {"400 to 700 nm": 8.5, "700 to 1350 nm": 15}, "mean_interband_ε2_from_800_to_2500_nm": 2.6}, "ground_state": {"method": "r²SCAN+rVV10", "program": "dft", "energy_above_hull_meV_per_atom": 28, "magnetic_order": "none"}, "notes_on_the_results": {"notes": ["The free electrons' plasma energy is 3.31 eV (3.5 along b, 3.3 at 42° from c and 3.1 at 28° from a). The plasmon is given for light polarised in the direction in which the crystal conducts best. With the transitions between bands, the lowest plasmon lies at 1.22 eV, where that polarisation's ε₁ rises through zero and ε₂, with the free electrons' part, is 2.0. With such a loss a zero counts only if its width is under a fifth of its energy, and this one's width is 0.20 eV, which depends on the assumed damping.", "Up to 8 eV, the mean ε₂ of the transitions between bands has local peaks of 2.8 at 1.5 eV and 9.1 at 4.4 eV. For light polarised in the direction in which the crystal conducts best, the ε₂ of the transitions between bands is already over 1 at 0.3 eV, the lowest energy that is looked at, so no onset is given. It is over 1 at the plasmon, so no clear window, in which it would stay under 1, opens there.", "At 633 nm, depending on the polarisation, the reflectance runs from 18 to 21%, a contrast of 3 points.", "Between 0.5 and 5 eV, a small sphere of it in water absorbs with its most prominent peak at 1.06 eV, where its cross-section for each volume is 36 μm² per μm³ and ε is −3.6 + 2.3i for the polarisation that absorbs most. The sphere's plasmon needs ε₁ near −3.5 and a small ε₂.", "From 6.63 eV to 7.12 eV, ε₁ is negative for one polarisation and positive for another, and that is the widest of several such stretches. But to count as hyperbolic it has to be larger in size than ε₂ in both, and no such range is 0.05 eV wide. Within that stretch it comes nearest at 6.85 eV, where ε is −0.94 + 7.3i at 50° from a and 0.95 + 7.4i at 36° from c."]}, "run_times": {"this_property": ["r²SCAN+rVV10 single point with independent-particle optics (12 atoms, 192 k-points, 96-point k-mesh for the optics, 226 bands, k·p interpolation between the k-points): 89 s on 16 vCPUs (AMD EPYC)."]}}